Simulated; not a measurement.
{"formula": "InF3", "space_group": "R-3c", "property": "point defect", "of": {"defect": "interstitial Li"}, "method": {"name": "r²SCAN supercell at one k-point, searched from several starting structures in PBEsol, corrected for its size, and set against HSE06's band edges", "program": "VASP 6.6.1, with our DFT code for the band edges and the permittivity, and pydefect 0.10.1 for the correction"}, "notes": ["Charges from +1 to −1 were calculated, in a supercell of 64 atoms whose images lie 10.6 Å apart. There, at one mean-value k-point, away from Γ, VASP relaxed six defect structures with PBEsol, and then, with r²SCAN, the best at each charge that the defect held. A relaxation stops, often at its first step in the second functional, once it is predicted to gain under 4 meV more in the first or 8 meV in the second, and that gain is counted. One that runs out of steps may have up to 50 meV left. The size correction (after Kumagai and Oba) uses a static permittivity of 5.8 to 6.5 by axis.", "The remaining notes are on the crystal's structure and ground state.", "The gap of a halide in r²SCAN is typically 25 to 35% too narrow, by our tests."], "caution": "Some of these results are doubtful; see the notes after them.", "values": {"host_band_gap_eV": 6.45, "stable_charges": [1, 0], "further_charges_may_be_stable": true, "transition_levels": [{"charges": "+1/0", "above_valence_band_eV": null, "below_conduction_band_eV": null}], "formation_energy_with_fermi_level_at_valence_band_top_eV": {"+1": -5.32, "0": null}, "formation_energy_with_fermi_level_in_mid_gap_eV": -2.09, "growth_for_these_energies": {"favours_the_defect": "most", "chemical_potentials_from_elements_at_0_K_eV": {"Li": -2.76}, "in_equilibrium_with": ["solid InF₂ from Alexandria", "solid LiInF₄ from the Materials Project"]}, "unpaired_electrons": {"+1": 0, "0": 1}}, "structure": {"cell": {"a": 5.294, "c": 14.604}, "sites": [["In", "6b", 0, 0, 0], ["F", "18e", 0.3667, 0, 0.25]], "relaxed_in": "r²SCAN", "starting_structure": "a measured one from the Crystallography Open Database"}, "ground_state": {"method": "r²SCAN", "program": "our DFT code", "energy_above_hull_meV_per_atom": 0, "magnetic_order": "none"}, "notes_on_the_results": {"notes": ["Aligned by the mean electrostatic potential, HSE06's valence-band top lies 0.97 eV below r²SCAN's, and its conduction-band bottom 0.35 eV above r²SCAN's, whose gap is 5.13 eV with the supercell's settings. Unless it is said below, a deep level stays put while those edges move, so its depth changes by that edge's shift.", "It isn't known whether the defect can turn negative.", "At a charge of +1, it has 6 F at 1.99 to 2.17 Å. At a charge of 0 the defect has the localised electron. 51% of its orbital is on one In, with 19% in all on three F nearby. The In's 6 bonds to F, of 2.06 to 2.12 Å, lengthen by between 0.14 and 0.19 Å.", "From its element at 0 K, whatever else that would form, it costs 2.76 eV less.", "The following capture's numbers are only for information, and aren't settled, since the energy of one of its two charges isn't. At a charge of 0 the defect can capture a hole from the valence-band top, which frees 5.86 eV. The atoms then move, by 3.0 amu^½ Å in mass-weighted distance, and give 1.50 eV to phonons, so the emission peaks at 4.36 eV. Of that relaxation, 0.43 eV is the correction for the cell's size, mostly for the ions' polarisation beyond it. The motion and its forces are only those within the cell. By the forces that set off that motion, the phonons' mean energy is 52 meV, and so the Huang–Rhys factor is 29. That makes the band 0.66 eV wide at half its height in the cold, and 0.75 eV at 300 K. The two states' parabolas cross 3.2 eV up, which is the classical barrier to capture without light. Any error in HSE06's gap passes into these energies.", "At a charge of 0 the electron is loosely trapped. In our tests such ones came out up to 1.1 eV deeper than in HSE06, so that charge's energy and levels aren't settled.", "These numbers aren't settled, and are only for information. With the Fermi level at the valence-band top, the formation energy came out at 0.54 eV at a charge of 0. A localised carrier's energy is from an orbital of the distorted cell without it, and moves with its band edge from r²SCAN to HSE06. Counted from the valence-band top, the runs put the level (+1/0) at 5.86 eV.", "F₂ is taken as no richer than at 1000 K and 1 bar, and all else is at 0 K. With the Fermi level less than 5.32 eV above the valence-band top its energy is below zero, so it would form until it had pushed the Fermi level back.", "Only the nearest neighbours are listed, so longer bonds may be left out. HSE06 often makes so wide a gap too narrow, by a few tenths of an eV or, in the widest, by over 2 eV, so levels may lie further from one edge or both than is given, and one just inside the true gap may be missed. The edges' error also passes into the formation energies of charged states, and of those with a shallow or localised carrier."], "on_the_method": {"known_error": "This sort of defect wasn't checked systematically, but donors' levels deeper than 0.1 eV were 0.4 eV from measured ones on average, and anion vacancies' 0.6 eV; formation energies were 0.5 eV off for Schottky and Frenkel pairs, nearly all in halides, and a like calculation of neutral oxygen vacancies was 0.8 eV off."}}, "run_times": {"this_property": ["Our DFT code, r²SCAN single point (8 atoms, 108 k-points): 9 s on 4 vCPUs (Intel Xeon Platinum 8375C).", "Our DFT code, HSE06 single point with band energies (8 atoms, 50 k-points, bands at 2 k-points): 12 s on 16 vCPUs (AMD EPYC).", "Our DFT code, r²SCAN single point with band energies (8 atoms, 196 k-points, bands at 4 k-points): 7 s on 4 vCPUs (AMD EPYC).", "Our DFT code, r²SCAN DFPT Γ-point phonons, permittivity and Born charges with their ground state (8 atoms, 108 k-points, further k-points of its own for the field's response): 16 s on 16 vCPUs (AMD EPYC).", "pydefect, finite-size charge corrections, 13 runs: 2 to 3 s each on 4 vCPUs (AMD EPYC), summing to 38 s.", "Its runs, timed or not, include those on the perfect crystal, and any on an element, but not those behind its hull of competing phases."]}}